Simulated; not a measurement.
{"formula": "Ba8NiAgAu2", "space_group": "P2/m", "property": "relaxed structure and formation energy", "method": {"name": "r²SCAN", "program": "dft", "known_error": "On alloys and other crystals with few anions or none in our tests, it missed measured formation enthalpies by 0.05 eV per atom and volumes by 1.5% on average. Its competing phases and elements may have used any of our builds. Put on one zero, their energies agreed within 0.13 meV per atom in nine of ten, but about one magnetic run in fifty ended in another state."}, "notes": ["A learned potential took the relaxation's first steps, and DFT finished it. No distortion of lower symmetry was looked for, except any that an order of spins or orbitals brings, so the crystal may be unstable against one.", "The values with spin–orbit coupling rest on a further run, with no atom moved. All the others leave it out.", "The hull is built from a list of measured and predicted phases of these elements, in the same method. Most of those were relaxed by a learned potential and then loosely by DFT, which in a few left the potential's cell as it was.", "In our tests the cohesive energies of 22 transition metals missed by 0.4 eV per atom on average, and a compound carries its elements' errors in proportion.", "The states at the Fermi level are averaged over about 0.1 eV.", "A label such as Ba1 counts that element's sites, in the structure's order.", "The formation energy is relative to bcc Ba, ferromagnetic fcc Ni, fcc Ag and fcc Au.", "Our list of phases has no other structure of this formula, so none was compared."], "structure": {"cell": {"a": 7.653, "b": 9.635, "c": 7.809, "beta": 90.44}, "sites": [["Ba", "2m", 0.2717, 0, 0.6936], ["Ba", "2n", 0.2861, 0.5, 0.6771], ["Ba", "4o", 0.2142, 0.2335, 0.1802], ["Ni", "1a", 0, 0, 0], ["Ag", "1b", 0, 0.5, 0], ["Au", "2l", 0.5, 0.245, 0.5]], "relaxed_in": "r²SCAN", "before_relaxation": {"source": "a calculated one from the Alexandria database", "space_group": "P2/m", "cell": {"a": 7.645, "b": 9.706, "c": 7.896, "beta": 90.32}, "sites": [["Ba", "2m", 0.2612, 0, 0.6855], ["Ba", "2n", 0.2747, 0.5, 0.669], ["Ba", "4o", 0.2244, 0.2332, 0.1723], ["Ni", "1a", 0, 0, 0], ["Ag", "1b", 0, 0.5, 0], ["Au", "2l", 0.5, 0.2453, 0.5]]}}, "values": {"formation_energy_eV_per_atom": -0.296, "energy_above_hull_meV_per_atom": 42, "cohesive_energy_eV_per_atom": 2.85, "band_gap_eV": 0.0, "states_at_fermi_level_per_eV_per_atom": 0.8, "unenhanced_sommerfeld_coefficient_mJ_per_K2_per_mol_of_atoms": 1.88, "density_g_per_cm3": 4.78, "volume_Å3_per_atom": 47.98, "magnetic_order": "none", "formation_energy_with_spin_orbit_eV_per_atom": -0.294, "band_gap_with_spin_orbit_eV": 0.0, "states_at_fermi_level_with_spin_orbit_per_eV_per_atom": 0.8, "dimensions_of_bonding": 3, "is_polar": false, "nearest_neighbours_Å": {"Ba–Ni": 3.11, "Ba–Au": 3.27, "Ba–Ag": 3.35}, "neighbours": {"Ba1": "1 Ni at 3.18 Å and 2 Au at 3.31 Å", "Ba2": "2 Au at 3.27 Å and 1 Ag at 3.35 Å", "Ba3": "1 Ni at 3.11 Å, 1 Au at 3.31 Å and 1 Ag at 3.35 Å", "Ni": "6 Ba (4 at 3.11 and 2 at 3.18 Å) [octahedron]", "Ag": "6 Ba at 3.35 Å [octahedron, angles 80 to 100°]", "Au": "6 Ba (2 at 3.27 and 4 at 3.31 Å) [octahedron, angles 82 to 94°]"}, "lowest_mixture_of_other_formulas": [{"formula": "Ba3Au", "space_group": "P6_322", "share_of_atoms": 0.667, "formation_energy_eV_per_atom": -0.436, "structure_is_from": "our own calculations"}, {"formula": "BaAg", "space_group": "Pnma", "share_of_atoms": 0.167, "formation_energy_eV_per_atom": -0.267, "structure_is_from": "the Materials Project"}, {"formula": "Ba2Ni3", "space_group": "P-3m1", "share_of_atoms": 0.139, "formation_energy_eV_per_atom": -0.018, "structure_is_from": "OQMD"}, {"formula": "Ba", "share_of_atoms": 0.028}], "energy_above_that_mixture_meV_per_atom": 42}, "notes_on_the_results": {"notes": ["No lower state came from starting with parallel spins."]}, "run_times": {"relaxation_and_ground_state": ["The learned potential PET-OMat, first guess at the structure, which DFT may not use (12 atoms): 9 s on 4 vCPUs (AMD EPYC).", "r²SCAN single point, 2 runs (12 atoms): 19 s (60 k-points, light settings) and 61 s (3×3×3 k-mesh, spin-polarised) on 4 vCPUs (Intel Xeon).", "r²SCAN single point, 2 runs (12 atoms, 60 k-points, spin-polarised, light settings): 19 to 22 s each on 16 vCPUs (AMD EPYC).", "r²SCAN relaxation, 2 runs (12 atoms): 25 s (72 k-points, 6 steps) and 25 s (160 k-points, 2 steps) on 16 vCPUs (AMD EPYC).", "r²SCAN single point with band energies (12 atoms, 90 k-points, bands at 138 k-points): 29 s on 16 vCPUs (AMD EPYC).", "r²SCAN single point with density of states (12 atoms, 45 k-points, 360-point k-mesh for the density of states): 21 s on 16 vCPUs (AMD EPYC).", "r²SCAN+SOC single point with density of states (12 atoms, 45 k-points, 360-point k-mesh for the density of states): 2.1 min on 16 vCPUs (AMD EPYC).", "Together these used 77 vCPU-minutes."]}}